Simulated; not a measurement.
{"formula": "CaTe3O8", "space_group": "C2/c", "property": "phonon spectrum", "method": {"name": "harmonic phonons by finite displacements in r²SCAN", "program": "The DFT code for the forces and phonopy 4.13 for the interpolation, with our own scripts for the force constants and sums", "known_error": "In our tests of r²SCAN on insulators without moments, the highest optical frequency at Γ, without any longitudinal shift, was typically 1.3% from the measured one (91 crystals) and the entropy at 298 K 1.2% (62), with nine in ten within about 6 and 4%, but one soft polar mode was 30% too low."}, "notes": ["The force constants are from frozen waves at 6 distinct wavevectors, on a superlattice that is at least 11 Å across.", "The LO–TO splitting is from Born charges and ε∞ found by perturbation theory with r²SCAN.", "The optical frequencies at Γ are without the shift of the longitudinal modes.", "The sums over the modes are given whether or not the crystal survives to each temperature, and leave out anharmonicity and thermal expansion.", "An instability between the calculated wavevectors could be missed, as could a weak one to a uniform strain.", "The Debye temperature is that of a Debye spectrum with the same mean frequency, and can lie far from the usual one, which rests on the sound waves.", "The dispersion's lines are in the reciprocal axes of the conventional cell, and run from Γ up to the wave that doubles the primitive cell. A point with * is interpolated, which is least sure for the lowest branches, and can make a real mode imaginary. At ζ = 0 the longitudinal modes have their shift for that direction.", "Wavevectors q are in the reciprocal axes of the conventional cell.", "The values leave out spin–orbit coupling.", "The remaining notes are on the crystal's structure and ground state.", "The gap in r²SCAN is typically 20 to 30% too narrow, by our tests."], "values": {"has_imaginary_modes": false, "highest_frequency_cm-1": 762, "optical_frequencies_at_gamma_cm-1": [76, 90, 92, 102, 102, 120, 128, 141, 152, 158, 183, 184, 184, 192, 193, 196, 201, 208, 212, 222, 225, 230, 243, 245, 249, 250, 265, 271, 272, 280, 281, 285, 306, 310, 311, 326, 355, 358, 388, 390, 400, 422, 436, 445, 445, 446, 464, 470, 472, 477, 500, 514, 544, 553, 564, 583, 586, 600, 620, 622, 650, 659, 668, 675, 679, 711, 730, 730, 752], "highest_longitudinal_frequency_at_gamma_cm-1": 762, "frequencies_at_zone_boundary_cm-1": {"q = (0, 0, 1/2)": [47, 47, 55, 55, 104, 104, 105, 105, 124, 124, 146, 146, 159, 159, 182, 182, 193, 193, 207, 207, 213, 213, 217, 217, 237, 237, 255, 255, 266, 266, 279, 279, 282, 282, 300, 300, 309, 309, 355, 355, 385, 385, 395, 395, 429, 429, 451, 451, 470, 470, 484, 484, 493, 493, 549, 549, 564, 564, 586, 586, 607, 607, 649, 649, 673, 673, 678, 678, 729, 729, 749, 749], "q = (1/2, 1/2, 0)": [52, 65, 87, 89, 96, 100, 107, 112, 118, 121, 128, 147, 150, 164, 172, 178, 185, 200, 205, 210, 212, 216, 225, 229, 239, 247, 248, 258, 260, 267, 276, 276, 282, 290, 292, 308, 313, 317, 335, 365, 367, 388, 399, 403, 414, 432, 438, 451, 458, 461, 468, 481, 490, 506, 521, 536, 559, 591, 609, 615, 618, 628, 640, 651, 665, 678, 681, 707, 712, 727, 732, 737], "q = (1, 0, 0)": [55, 72, 88, 92, 96, 99, 106, 110, 111, 121, 125, 142, 148, 174, 180, 183, 188, 196, 201, 214, 215, 216, 219, 228, 231, 247, 249, 256, 262, 267, 275, 280, 282, 291, 299, 301, 306, 329, 350, 370, 376, 390, 403, 407, 417, 446, 446, 451, 460, 465, 472, 476, 488, 491, 532, 546, 584, 591, 618, 624, 628, 630, 644, 661, 670, 673, 678, 686, 712, 733, 742, 747], "q = (1/2, 1/2, 1/2)": [56, 67, 85, 87, 97, 100, 104, 110, 122, 122, 131, 150, 155, 157, 178, 186, 187, 192, 201, 207, 210, 217, 223, 229, 230, 245, 247, 255, 265, 271, 274, 276, 284, 291, 296, 302, 307, 323, 350, 358, 381, 382, 387, 413, 417, 426, 429, 448, 450, 462, 469, 480, 493, 505, 522, 541, 559, 588, 594, 620, 624, 631, 648, 656, 657, 670, 687, 707, 716, 727, 732, 734], "q = (1, 0, 1/2)": [56, 56, 76, 76, 94, 94, 109, 109, 123, 123, 127, 127, 156, 156, 181, 181, 192, 192, 202, 202, 222, 222, 229, 229, 235, 235, 257, 257, 265, 265, 274, 274, 285, 285, 297, 297, 320, 320, 347, 347, 380, 380, 403, 403, 442, 442, 453, 453, 465, 465, 471, 471, 487, 487, 532, 532, 597, 597, 608, 608, 630, 630, 651, 651, 671, 671, 688, 688, 715, 715, 752, 752]}, "dispersion_cm-1": {"(ζ, 0, 0)": {"ζ = 0": [0, 0, 0, 76, 90, 92, 102, 104, 124, 128, 141, 152, 168, 184, 184, 184, 192, 193, 196, 208, 212, 221, 222, 225, 230, 245, 249, 250, 261, 265, 271, 272, 281, 282, 306, 306, 310, 311, 353, 355, 358, 390, 399, 408, 436, 443, 445, 446, 464, 470, 472, 476, 498, 500, 514, 544, 553, 564, 583, 600, 620, 622, 648, 650, 659, 675, 679, 702, 730, 730, 741, 752], "ζ = 1/2*": [44, 46, 67, 79, 87, 89, 107, 114, 119, 126, 130, 140, 159, 176, 180, 183, 192, 199, 205, 208, 215, 217, 223, 224, 228, 240, 248, 260, 265, 269, 270, 276, 286, 287, 292, 306, 308, 323, 351, 362, 367, 390, 393, 406, 434, 443, 451, 459, 463, 469, 472, 474, 484, 493, 533, 543, 574, 575, 591, 606, 627, 635, 645, 654, 655, 676, 678, 693, 724, 733, 741, 751], "ζ = 1": [55, 72, 88, 92, 96, 99, 106, 110, 111, 121, 125, 142, 148, 174, 180, 183, 188, 196, 201, 214, 215, 216, 219, 228, 231, 247, 249, 256, 262, 267, 275, 280, 282, 291, 299, 301, 306, 329, 350, 370, 376, 390, 403, 407, 417, 446, 446, 451, 460, 465, 472, 476, 488, 491, 532, 546, 584, 591, 618, 624, 628, 630, 644, 661, 670, 673, 678, 686, 712, 733, 742, 747]}, "(0, ζ, 0)": {"ζ = 0": [0, 0, 0, 76, 90, 98, 102, 102, 120, 128, 144, 152, 158, 183, 184, 186, 192, 196, 196, 201, 208, 212, 222, 230, 238, 243, 249, 250, 265, 271, 272, 279, 281, 281, 285, 306, 311, 314, 326, 358, 369, 388, 390, 400, 422, 437, 445, 445, 446, 464, 471, 472, 477, 509, 514, 544, 553, 564, 586, 600, 616, 622, 650, 655, 668, 675, 679, 687, 711, 730, 730, 761], "ζ = 1/2*": [57, 68, 82, 83, 88, 104, 107, 114, 122, 123, 134, 142, 158, 164, 171, 186, 186, 192, 201, 213, 213, 218, 222, 232, 240, 243, 247, 253, 263, 265, 278, 280, 286, 291, 295, 308, 311, 315, 334, 358, 376, 388, 390, 402, 422, 432, 437, 440, 453, 465, 465, 486, 487, 507, 523, 543, 577, 582, 596, 601, 620, 636, 647, 657, 665, 672, 681, 687, 723, 724, 736, 738], "ζ = 1": [55, 72, 88, 92, 96, 99, 106, 110, 111, 121, 125, 142, 148, 174, 180, 183, 188, 196, 201, 214, 215, 216, 219, 228, 231, 247, 249, 256, 262, 267, 275, 280, 282, 291, 299, 301, 306, 329, 350, 370, 376, 390, 403, 407, 417, 446, 446, 451, 460, 465, 472, 476, 488, 491, 532, 546, 584, 591, 618, 624, 628, 630, 644, 661, 670, 673, 678, 686, 712, 733, 742, 747]}, "(0, 0, ζ)": {"ζ = 0": [0, 0, 0, 76, 90, 92, 102, 105, 122, 128, 141, 152, 169, 184, 184, 184, 192, 193, 196, 208, 212, 222, 225, 230, 242, 243, 245, 250, 251, 265, 271, 272, 281, 281, 295, 306, 310, 311, 355, 358, 374, 390, 390, 399, 436, 439, 445, 446, 464, 470, 472, 477, 500, 514, 544, 553, 556, 564, 583, 588, 620, 622, 623, 650, 659, 675, 679, 689, 730, 730, 744, 752], "ζ = 1/4*": [26, 26, 59, 70, 75, 94, 108, 109, 121, 134, 135, 155, 166, 169, 182, 188, 194, 196, 197, 209, 211, 218, 219, 225, 233, 242, 249, 253, 263, 265, 272, 280, 280, 282, 295, 307, 308, 311, 348, 368, 372, 388, 394, 398, 432, 434, 448, 450, 465, 474, 477, 477, 496, 507, 546, 552, 560, 565, 584, 587, 610, 614, 637, 656, 659, 676, 678, 685, 729, 729, 746, 751], "ζ = 1/2": [47, 47, 55, 55, 104, 104, 105, 105, 124, 124, 146, 146, 159, 159, 182, 182, 193, 193, 207, 207, 213, 213, 217, 217, 237, 237, 255, 255, 266, 266, 279, 279, 282, 282, 300, 300, 309, 309, 355, 355, 385, 385, 395, 395, 429, 429, 451, 451, 470, 470, 484, 484, 493, 493, 549, 549, 564, 564, 586, 586, 607, 607, 649, 649, 673, 673, 678, 678, 729, 729, 749, 749]}}, "density_of_states": {"bin_width_cm-1": 40, "percent_of_modes": [0, 4, 8, 6, 7, 10, 9, 8, 3, 5, 5, 8, 3, 3, 3, 5, 6, 3, 5, 0]}, "mean_frequency_cm-1": 360, "mean_frequency_by_element_cm-1": {"Ca": 209, "Te": 204, "O": 437}, "debye_temperature_of_the_mean_frequency_K": 690, "widest_gap_cm-1": 0, "zero_point_energy_meV_per_atom": 66.9, "vibrational_free_energy_meV_per_atom": {"50 K": 67, "100 K": 65, "200 K": 56, "298 K": 39, "600 K": -47, "1000 K": -217}, "vibrational_entropy_J_per_K_mol_atoms": {"50 K": 1.4, "100 K": 4.9, "200 K": 12.7, "298 K": 19.5, "600 K": 34.5, "1000 K": 46.6}, "isochoric_heat_capacity_J_per_K_mol_atoms": {"50 K": 2.9, "100 K": 7.8, "200 K": 15.0, "298 K": 19.0, "600 K": 23.1, "1000 K": 24.2}, "isochoric_specific_heat_at_298_K_J_per_g_K": 0.414, "mean_on_site_force_constant_N_per_m": {"Ca": 114, "Te": 479, "O": 212}, "rms_displacement_along_one_axis_at_298_K_Å": {"Ca": 0.084, "Te": 0.071, "O": 0.089}, "rms_displacement_along_one_axis_at_0_K_Å": {"Ca": 0.048, "Te": 0.032, "O": 0.057}, "rms_displacement_by_axis_at_298_K_Å": {"Ca": {"a": 0.084, "b": 0.083, "c": 0.091}, "Te": {"a": 0.075, "b": 0.072, "c": 0.067}, "O": {"a": 0.095, "b": 0.086, "c": 0.087}}}, "structure": {"cell": {"a": 12.58, "b": 5.693, "c": 10.031, "beta": 115.74}, "sites": [["Ca", "4e", 0, 0.4382, 0.25], ["Te", "4a", 0, 0, 0], ["Te", "8f", 0.2161, 0.0881, 0.858], ["O", "8f", 0.0804, 0.2181, 0.6619], ["O", "8f", 0.0989, 0.2415, 0.118], ["O", "8f", 0.1047, 0.0917, 0.4078], ["O", "8f", 0.1842, 0.3954, 0.9104]], "relaxed_in": "r²SCAN", "starting_structure": "a measured one from the Crystallography Open Database"}, "ground_state": {"method": "r²SCAN", "program": "dft", "energy_above_hull_meV_per_atom": 0, "magnetic_order": "none"}, "notes_on_the_results": {"notes": ["The zone's boundary is listed only where a wave doubles the cell. The softest mode there has 73% of its kinetic energy on Te and 23% on O.", "The spectrum has no gap wider than 6 cm⁻¹.", "The remaining notes are on the crystal's structure and ground state.", "An estimate puts this formula's other structure higher. It rests on a stored DFT result in the DFT code's r²SCAN+rVV10, shifted by a fit to the scale of the DFT code's r²SCAN. Only the shift depends on a structure that a learned potential relaxed."]}, "run_times": {"this_property": ["r²SCAN single point, 175 runs: from 12 s (24 atoms, 96 k-points) to 59 s (48 atoms, 48 k-points) on 16 vCPUs (AMD EPYC), summing to 1.9 h.", "r²SCAN DFPT permittivity and Born charges with their ground state (24 atoms, 30 k-points, further k-points of its own for the field's response): 4 s on one H100 GPU.", "phonopy, phonon spectrum and thermal properties from given force constants (24 atoms): 11 s on 4 vCPUs (AMD EPYC).", "phonopy, phonon density of states from given force constants (24 atoms): 5 s on 4 vCPUs (AMD EPYC).", "phonopy, phonon dispersion from given force constants (24 atoms): 2 s on 4 vCPUs (AMD EPYC).", "Together these used 30 vCPU-hours and 4 s of an H100."]}}